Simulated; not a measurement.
{"formula": "Cs2NaMoBr6", "space_group": "Fm-3m", "property": "band gap", "method": {"name": "HSE06, without phonons or spin–orbit coupling", "program": "dft", "known_error": "In our one test on a magnet of a 4d or 5d metal HSE06's gap was about 2 eV wider than the measured one, and in 44 magnetic insulators of 3d metals it missed by 0.7 eV on average."}, "notes": ["Whether the gap is direct is judged in the zone of the magnetic cell, which is twice as large as the crystal's primitive cell and folds its bands.", "Excitations within a partly filled d shell can absorb light far below this gap.", "An atomic sphere holds only a third to three quarters of a 4d or 5d ion's spin.", "The remaining notes are on the crystal's structure and ground state.", "r²SCAN+U+rVV10 can choose the wrong magnetic order, or give one to a crystal that really has none."], "caution": "The crystal's structure or ground state is in some doubt; see the notes after the results.", "values": {"band_gap_eV": 3.1, "gap_type": "direct", "least_direct_gap_eV": 3.1, "sizes_of_the_largest_moments_within_atomic_spheres_μB": {"Mo": 2.25}}, "structure": {"cell": {"a": 10.935}, "sites": [["Cs", "8c", 0.25, 0.25, 0.25], ["Na", "4a", 0, 0, 0], ["Mo", "4b", 0.5, 0.5, 0.5], ["Br", "24e", 0.2607, 0, 0]], "relaxed_in": "r²SCAN+U+rVV10 (U = 2.7 eV on Mo)", "starting_structure": "a calculated one from the Materials Project"}, "ground_state": {"method": "r²SCAN+U+rVV10", "program": "dft", "energy_above_hull_meV_per_atom": 0, "band_gap_eV": 2.94, "magnetic_order": "antiferromagnetic"}, "notes_on_the_results": {"notes": ["The remaining notes are on the crystal's structure and ground state.", "The gap in r²SCAN+U+rVV10 may be too narrow, but a U on Mo or W can also open a gap in a crystal that is really a metal."]}, "run_times": {"this_property": ["HSE06 single point with band energies (20 atoms, 18 k-points, bands at 5 k-points, spin-polarised): 33 s on 32 vCPUs (AMD EPYC).", "PBEsol+U single point (20 atoms, 4 k-points, spin-polarised): 14 s on 4 vCPUs (Intel Xeon Platinum 8488C).", "HSE06 single point (20 atoms, 18 k-points, spin-polarised): 1.8 min on 32 vCPUs (AMD EPYC).", "Together these used 75 vCPU-minutes."]}}